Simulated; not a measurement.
{"formula": "BiScTeO6", "space_group": "P-31c", "property": "band gap under pressure", "method": {"name": "r²SCAN, from cells of slightly less and more volume with the shape and atoms relaxed, at 0 K", "program": "dft", "known_error": "In our tests of r²SCAN on nine mostly stiff crystals without moments, the gap's dE/d ln V was on average 1.0 eV from the measured one and its dE/dP 7 meV per GPa, though a soft crystal's error per GPa can be many times that."}, "notes": ["The slopes leave out spin–orbit coupling, which can change them.", "The remaining notes are on the crystal's structure and ground state.", "With spin–orbit coupling a gap in r²SCAN is usually too narrow, so it needn't be nearer the real one than the gap without."], "caution": "Some of these results are doubtful; see the notes after them.", "structure": {"cell": {"a": 5.357, "c": 9.79}, "sites": [["Bi", "2b", 0, 0, 0], ["Sc", "2c", "1/3", "2/3", 0.25], ["Te", "2d", "2/3", "1/3", 0.25], ["O", "12i", 0.0244, 0.3778, 0.6401]], "relaxed_in": "r²SCAN", "starting_structure": "a calculated one from the Alexandria database"}, "values": {"gap_slope_with_pressure_meV_per_GPa": -4.1, "gap_slope_with_log_volume_eV": 0.55, "least_direct_gap_slope_with_log_volume_eV": 0.55, "hydrostatic_bulk_modulus_GPa": 133}, "ground_state": {"method": "r²SCAN", "program": "dft", "energy_above_hull_meV_per_atom": 24, "band_gap_eV": 2.63, "band_gap_with_spin_orbit_eV": 2.34, "magnetic_order": "none"}, "notes_on_the_results": {"notes": ["With 2% less and more volume (steps of 0.02 in ln V), and the shape and atoms relaxed, the pressure changes by +2.78 and −2.56 GPa, which is a bulk modulus of 133 GPa. Each 1% of volume changes a by 0.20% and c by 0.60%.", "The r²SCAN gap changes by −14 meV when squeezed and by +8 meV when stretched, so dE/d ln V is 0.55 eV and dE/dP is −4.1 meV per GPa. The two sides differ, so that slope is rough.", "The gap stays direct, so the least direct gap has nearly the same slope.", "A slope of under 1 eV in the volume is within the method's error, so even its sign is unsure.", "The remaining notes are on the crystal's structure and ground state.", "Without spin–orbit coupling, a wide gap in r²SCAN of an oxide of Bi is typically within about 10% of the measured edge of absorption."]}, "run_times": {"this_property": ["r²SCAN relaxation in a fixed cell, 5 runs (18 atoms, 196 k-points): from 9 s (1 step) to 16 s (4 steps) on 16 vCPUs (AMD EPYC), summing to 57 s.", "r²SCAN single point with band energies, 3 runs (18 atoms, 48 k-points, bands at 30 k-points): 13 to 14 s each on 4 vCPUs (AMD EPYC), summing to 41 s.", "Together these used 18 vCPU-minutes."]}}